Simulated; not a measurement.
{"formula": "Pd3Pt4Sn", "space_group": "Pmma", "property": "optical response and colour of a metal", "method": {"name": "r²SCAN", "program": "dft", "known_error": "In our tests on 21 metals, its reflectance near 633 nm missed the measured one by 4 percentage points in the median, but by 19 to 28 in copper, TiN and AuAl₂, and in an earlier test by 38 in VN."}, "notes": ["The spectrum is that of independent particles, without local fields or spin–orbit coupling. The free electrons' damping isn't calculated, but taken as 0.1 eV. The transitions between bands are smeared by 0.1 eV, and their lifetimes, which would smooth peaks and dips, are left out.", "A reflectance is a flat surface's at normal incidence, and the colour is that of its mirror reflection in daylight. They and ε are means over polarisations. The film is free-standing and has that mean ε, and the sunlight is AM1.5G. The sphere is far smaller than the wavelength, and a value for a range is a mean over photon energy.", "The lowest plasmon is taken as the first energy at which ε₁ rises through zero with an ε₂ under 2, or under 5 if that zero is sharp. The strongest peak of energy loss can lie far higher. Over 8 eV ε₁ often grazes zero, so the plasmon can be many eV wide, and another zero could have counted. Its energy hasn't been tested against measurement."], "values": {"unscreened_plasma_energy_of_free_electrons_eV": 4.25, "least_unscreened_plasma_energy_over_polarisations_eV": 3.69, "polarisation_of_plasmon_and_onset": "along b", "lowest_plasmon_eV": 22.39, "interband_onset_eV": null, "reflectance_percent": {"450 nm": 57, "550 nm": 64, "633 nm": 67, "650 nm": 67}, "permittivity_at_633_nm": {"ε1": -11, "ε2": 20}, "interband_ε2": {"0.5 eV": 109, "0.75 eV": 66, "1 eV": 49, "1.25 eV": 38, "1.5 eV": 29, "2 eV": 19, "3 eV": 11, "5 eV": 5.9}, "plasmonic_quality_−ε1/ε2_at_633_nm": 0.57, "colour_CIELAB": {"L*": 84, "a*": 0, "b*": 6, "C*": 6}, "sunlight_absorbed_by_an_opaque_piece_percent": 31, "daylight_through_a_10_nm_film_percent": 23, "width_of_hyperbolic_range_eV": 0.0, "absorption_of_a_small_sphere_in_water_um2_per_um3": {"400 to 700 nm": 17, "700 to 1350 nm": 3.5}, "mean_interband_ε2_from_800_to_2500_nm": 53}, "structure": {"cell": {"a": 9.225, "b": 5.575, "c": 4.863}, "sites": [["Pd", "2a", 0, 0, 0], ["Pd", "2e", 0.25, 0, 0.3196], ["Pd", "2f", 0.25, 0.5, 0.3246], ["Pt", "4h", 0, 0.2483, 0.5], ["Pt", "4k", 0.25, 0.2434, 0.8166], ["Sn", "2b", 0, 0.5, 0]], "relaxed_in": "r²SCAN", "starting_structure": "a calculated one from the Alexandria database"}, "ground_state": {"method": "r²SCAN", "program": "dft", "energy_above_hull_meV_per_atom": 41, "magnetic_order": "none"}, "notes_on_the_results": {"notes": ["The free electrons' plasma energy is 4.25 eV (3.7 along a, 4.7 along b and 4.3 along c). The plasmon is given for light polarised along b, where the crystal conducts best. That polarisation's ε₁ first rises through zero at 5.69 eV, but with an ε₂ of 5.7 that is too damped to count as a plasmon. The lowest zero that is sharp, or has little loss, is the plasmon at 22.39 eV.", "For light polarised along b, the ε₂ of the transitions between bands is already over 1 at 0.3 eV, the lowest energy that is looked at, so no onset is given. A clear window, in which it stays under 1 just above the plasmon, is looked for only where the plasmon lies under 5 eV.", "The absorption of a small sphere of it in water has no strong, clear peak between 0.5 and 5 eV, but rises to 76 μm² per μm³ by 5 eV. The sphere's plasmon needs ε₁ near −3.5 and a small ε₂.", "From 5.30 eV to 6.04 eV, ε₁ is negative for one polarisation and positive for another, and that is the widest of several such stretches. But to count as hyperbolic it has to be larger in size than ε₂ in both, and no such range is 0.05 eV wide. Within that stretch it comes nearest at 5.48 eV, where ε is 0.21 + 5.9i along a, −0.09 + 5.7i along b and −0.22 + 5.4i along c."]}, "run_times": {"this_property": ["r²SCAN single point with independent-particle optics (16 atoms, 252 k-points, 126-point k-mesh for the optics, 290 bands, k·p interpolation between the k-points): 8.0 min on 4 vCPUs (Intel Xeon)."]}}